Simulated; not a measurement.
{"formula": "BaTiF6", "space_group": "R-3m", "property": "spin–orbit splittings at the band edges", "method": {"name": "r²SCAN with spin–orbit coupling", "program": "dft", "known_error": "In our tests on 11 semiconductors with no atom heavier than tellurium, r²SCAN's split-off energies were typically 5% under the measured ones (in Carrier and Wei, arXiv:cond-mat/0403409), while its gaps are usually too narrow, and its spin splittings have had only one test against measurement (Sakano et al., arXiv:1205.3005)."}, "notes": ["The bands, and so the gap, were made self-consistent with spin–orbit coupling, with no atom moved.", "The crystal has an inversion, which with time reversal keeps every level twofold, so no band's spins are split.", "Coordinates of k are in the reciprocal axes of the conventional cell.", "The remaining notes are on the crystal's structure and ground state.", "The gap of a halide in r²SCAN is typically 25 to 35% too narrow, by our tests."], "structure": {"cell": {"a": 7.407, "c": 7.223}, "sites": [["Ba", "3a", 0, 0, 0], ["Ti", "3b", 0, 0, 0.5], ["F", "18h", 0.1163, 0.8837, 0.6562]], "relaxed_in": "r²SCAN", "starting_structure": "a calculated one from the Materials Project"}, "values": {"r²SCAN_gap_without_the_coupling_eV": 5.05, "r²SCAN_gap_with_the_coupling_eV": 5.05, "valence_top_at": "Γ", "conduction_bottom_at": "zone-boundary point k = (0.5, 0.5, 0)", "valence_spin_splitting_meV": 0, "valence_spin_splitting_coefficient_α_eV_Å": 0, "conduction_spin_splitting_meV": 0, "conduction_spin_splitting_coefficient_α_eV_Å": 0}, "ground_state": {"method": "r²SCAN", "program": "dft", "energy_above_hull_meV_per_atom": 0, "magnetic_order": "none"}, "notes_on_the_results": {"notes": ["Without the coupling, the conduction edge at the zone-boundary point k = (0.5, 0.5, 0) has three levels within 186 meV. With it, the second pair of levels there lies 124 meV higher than the first, and the third 191 meV higher. The closest fit to one threefold level has a split-off energy of 36 meV. That doesn't count as a value, since unrelated levels can fit so small an energy by chance.", "Without the coupling, the valence edge isn't a threefold level that lies clear of the other bands, so it gets no split-off energy."]}, "run_times": {"this_property": ["r²SCAN+SOC single point with band energies (8 atoms, 100 k-points, with a search for the band edges): 16 s on 16 vCPUs (AMD EPYC)."]}}